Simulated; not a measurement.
{"formula": "Y3Ni7Si4", "space_group": "C2/m", "property": "optical response and colour of a metal", "method": {"name": "r²SCAN", "program": "dft", "known_error": "In our tests on 21 metals, its reflectance near 633 nm missed the measured one by 4 percentage points in the median, but by 19 to 28 in copper, TiN and AuAl₂, and in an earlier test by 38 in VN."}, "notes": ["The spectrum is that of independent particles, without local fields or spin–orbit coupling. The free electrons' damping isn't calculated, but taken as 0.1 eV. The transitions between bands are smeared by 0.1 eV, and their lifetimes, which would smooth peaks and dips, are left out.", "A reflectance is a flat surface's at normal incidence, and the colour is that of its mirror reflection in daylight. They and ε are means over polarisations. The film is free-standing and has that mean ε, and the sunlight is AM1.5G. The sphere is far smaller than the wavelength, and a value for a range is a mean over photon energy.", "The lowest plasmon is taken as the first energy at which ε₁ rises through zero with an ε₂ under 2, or under 5 if that zero is sharp. The strongest peak of energy loss can lie far higher. Over 8 eV ε₁ often grazes zero, so the plasmon can be many eV wide, and another zero could have counted. Its energy hasn't been tested against measurement."], "structure": {"cell": {"a": 14.691, "b": 3.84, "c": 8.985, "beta": 126.5}, "sites": [["Y", "2a", 0, 0, 0], ["Y", "4i", 0.3237, 0, 0.328], ["Ni", "2c", 0, 0, 0.5], ["Ni", "4i", 0.1645, 0, 0.4211], ["Ni", "4i", 0.3103, 0, 0.9729], ["Ni", "4i", 0.494, 0, 0.7233], ["Si", "4i", 0.1114, 0, 0.828], ["Si", "4i", 0.3358, 0, 0.7177]], "relaxed_in": "r²SCAN", "starting_structure": "a calculated one from the Alexandria database"}, "values": {"unscreened_plasma_energy_of_free_electrons_eV": 2.52, "least_unscreened_plasma_energy_over_polarisations_eV": 2.07, "polarisation_of_plasmon_and_onset": "in the direction in which the crystal conducts best", "lowest_plasmon_eV": 16.8, "interband_onset_eV": null, "reflectance_percent": {"450 nm": 49, "550 nm": 53, "633 nm": 55, "650 nm": 55}, "permittivity_at_633_nm": {"ε1": -1.5, "ε2": 20}, "interband_ε2": {"0.5 eV": 87, "0.75 eV": 50, "1 eV": 29, "1.25 eV": 25, "1.5 eV": 27, "2 eV": 20, "3 eV": 11, "5 eV": 7.4}, "plasmonic_quality_−ε1/ε2_at_633_nm": 0.07, "colour_CIELAB": {"L*": 78, "a*": 0, "b*": 3, "C*": 4}, "sunlight_absorbed_by_an_opaque_piece_percent": 43, "daylight_through_a_10_nm_film_percent": 26, "width_of_hyperbolic_range_eV": 0.0, "absorption_of_a_small_sphere_in_water_um2_per_um3": {"400 to 700 nm": 18, "700 to 1350 nm": 5.6}, "mean_interband_ε2_from_800_to_2500_nm": 40}, "ground_state": {"method": "r²SCAN", "program": "dft", "energy_above_hull_meV_per_atom": 64, "magnetic_order": "none"}, "notes_on_the_results": {"notes": ["The free electrons' plasma energy is 2.52 eV (3.0 along b, 2.4 nearly perpendicular to the bc plane and 2.1 at 8° from c). The plasmon is given for light polarised in the direction in which the crystal conducts best. That polarisation's ε₁ first rises through zero at 1.10 eV, but with an ε₂ of 25 that is too damped to count as a plasmon. The lowest zero that is sharp, or has little loss, is the plasmon at 16.80 eV.", "For light polarised in the direction in which the crystal conducts best, the ε₂ of the transitions between bands is already over 1 at 0.3 eV, the lowest energy that is looked at, so no onset is given. A clear window, in which it stays under 1 just above the plasmon, is looked for only where the plasmon lies under 5 eV.", "At 633 nm, by axis, ε is −2.5 + 25i along b, −2.1 + 19i along a and 0.15 + 17i perpendicular to the ab plane. Depending on the polarisation, the reflectance runs from 51 to 59%, a contrast of 8 points.", "The absorption of a small sphere of it in water has no strong, clear peak between 0.5 and 5 eV, but rises to 54 μm² per μm³ by 5 eV. The sphere's plasmon needs ε₁ near −3.5 and a small ε₂.", "From 5.47 eV to 7.20 eV, ε₁ is negative for one polarisation and positive for another, and that is the widest of several such stretches. But to count as hyperbolic it has to be larger in size than ε₂ in both, and no such range is 0.05 eV wide. Within that stretch it comes nearest at 5.90 eV, where ε is −0.49 + 6.1i along b and 0.50 + 6.2i at 8° from c."]}, "run_times": {"this_property": ["r²SCAN single point with independent-particle optics (14 atoms, 288 k-points, 202 bands, k·p interpolation between the k-points): 85 s on 16 vCPUs (AMD EPYC)."]}}